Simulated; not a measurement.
{"material": "amorphous Y₀.₆Ge₀.₄O₁.₇ on 4H-SiC", "family": "amorphous insulators on GaN and silicon carbide", "design": {"channel": "4H-SiC", "host": "Y", "guest": "Ge", "share": 0.4, "nitrogen": 0}, "what": "one periodic stack of amorphous Y₀.₆Ge₀.₄O₁.₇ and 4H-SiC(0001), with two interfaces", "formula": "Y22C120Ge15H24O75Si120", "method": "Quenched from the melt with the learned potential PET-MAD, and partly relaxed in r²SCAN with the channel's inner planes held. The barriers use this stack's line-up, HSE06 edges for the channel, and dielectric-dependent PBE0 edges for the vibrating glass. The channel is two mirrored halves, whose backs are capped with hydrogen and face each other across a gap.", "check_against_measurements": {"summary": "Barriers for holes were compared with 18 photoemission values from three groups, mostly of simple oxides on GaN. A change of insulator within one group's values was 0.63 eV off, against 1.03 eV for predicting no change, but among the metal oxides alone it was hardly better than predicting no change. Barriers for electrons failed the same check (1.6 eV off, no better than no change), and oxynitrides, the interface's own dipole and the other properties are unchecked.", "properties": {"barrier for holes": {"bar": "missed, with an error in a change of 0.63 eV, where 0.5 was allowed and predicting no change gives 1.03", "least_change_taken_as_resolved": "0.65 eV"}}, "failed": {"barrier for electrons": "an error in a change of 1.63 eV, against a bar of 0.50 and 1.60 for predicting no change"}}, "known_limit": "Against 12 measured cases on GaN and SiC, ten of this method's conduction edges were within about 0.8 eV, as often high as low. MgO's was about 3 eV too low, and that of an oxide of Al and Ti 1.5 eV too high. So a change in the barrier for electrons between insulators was no better than predicting none.", "caveats": ["By our own rule, a cell is partly crystallised if its cations' strongest Bragg peak is over half a perfect crystal's. Glassy ones have 0.15 to 0.4 of it, and some lie between.", "The hybrid's gaps of these glasses can miss those of real films by about 2 eV either way. Silica's is 9.9 eV against a measured 8.9 (Afanas'ev and Stesmans, 2000), and MgO's barriers on GaN are 2.3 eV for holes and 0.1 for electrons, against a measured 1.2 and 2.8 (Supardan and colleagues, 2019)."], "quench_ps": 14.4, "partly_crystallised": false, "strongest_bragg_peak_of_the_cations": 0.261, "barriers_ev": {"electrons": 0.33, "holes": 2.29}, "r2scan_gap_at_one_k_point_ev": 2.89, "largest_force_left_ev_angstrom": 0.06, "structure_from_learned_potential": {"lattice_angstrom": [[9.228, 5.328, 0.0], [-9.228, 5.328, 0.0], [0.0, 0.0, 45.124]], "sites_fractional": [["Si", 0.0036, 0.4981, 0.6083], ["Si", 0.1648, 0.8318, 0.6055], ["Si", 0.0034, 0.0022, 0.6049], ["Si", 0.1665, 0.3266, 0.6083], ["Si", 0.3346, 0.6706, 0.6072], ["Si", 0.3334, 0.164, 0.6058], ["Si", 0.5033, 0.5017, 0.6079], ["Si", 0.6746, 0.8348, 0.6087], ["Si", 0.5005, 0.9976, 0.6073], ["Si", 0.6673, 0.3312, 0.6083], ["Si", 0.8335, 0.6596, 0.607], ["Si", 0.833, 0.1638, 0.609], ["C", 0.1671, 0.6659, 0.5929], ["C", 0.3348, 0.9979, 0.5928], ["C", 0.1698, 0.167, 0.5921], ["C", 0.3327, 0.4994, 0.5953], ["C", 0.5047, 0.8333, 0.5941], ["C", 0.5009, 0.3333, 0.5939], ["C", 0.669, 0.6661, 0.5938], ["C", 0.8355, 0.0003, 0.5931], ["C", 0.666, 0.1641, 0.5941], ["C", 0.8354, 0.4954, 0.5935], ["C", 0.9983, 0.8311, 0.593], ["C", 0.0019, 0.3305, 0.5945], ["Si", 0.1664, 0.6662, 0.5513], ["Si", 0.334, 0.9997, 0.5511], ["Si", 0.1671, 0.1673, 0.5508], ["Si", 0.3328, 0.4998, 0.5522], ["Si", 0.5012, 0.8336, 0.5518], ["Si", 0.5005, 0.3337, 0.5518], ["Si", 0.667, 0.6667, 0.5518], ["Si", 0.8332, 0.0001, 0.5516], ["Si", 0.6665, 0.1662, 0.552], ["Si", 0.8336, 0.4989, 0.5518], ["Si", 0.9992, 0.8325, 0.5512], ["Si", 0.0001, 0.3326, 0.5522], ["C", 0.1667, 0.5, 0.5377], ["C", 0.3333, 0.8333, 0.5377], ["C", 0.1667, 1.0, 0.5377], ["C", 0.3333, 0.3333, 0.5377], ["C", 0.5, 0.6667, 0.5377], ["C", 0.5, 0.1667, 0.5377], ["C", 0.6667, 0.5, 0.5377], ["C", 0.8333, 0.8333, 0.5377], ["C", 0.6667, 1.0, 0.5377], ["C", 0.8333, 0.3333, 0.5377], ["C", 0.0, 0.6667, 0.5377], ["C", 0.0, 0.1667, 0.5377], ["Si", 0.1667, 0.5, 0.4957], ["Si", 0.3333, 0.8333, 0.4957], ["Si", 0.1667, 1.0, 0.4957], ["Si", 0.3333, 0.3333, 0.4957], ["Si", 0.5, 0.6667, 0.4957], ["Si", 0.5, 0.1667, 0.4957], ["Si", 0.6667, 0.5, 0.4957], ["Si", 0.8333, 0.8333, 0.4957], ["Si", 0.6667, 1.0, 0.4957], ["Si", 0.8333, 0.3333, 0.4957], ["Si", 0.0, 0.6667, 0.4957], ["Si", 0.0, 0.1667, 0.4957], ["C", 0.1667, 0.6667, 0.4817], ["C", 0.3333, 0.0, 0.4817], ["C", 0.1667, 0.1667, 0.4817], ["C", 0.3333, 0.5, 0.4817], ["C", 0.5, 0.8333, 0.4817], ["C", 0.5, 0.3333, 0.4817], ["C", 0.6667, 0.6667, 0.4817], ["C", 0.8333, 0.0, 0.4817], ["C", 0.6667, 0.1667, 0.4817], ["C", 0.8333, 0.5, 0.4817], ["C", 0.0, 0.8333, 0.4817], ["C", 0.0, 0.3333, 0.4817], ["Si", 0.1667, 0.6667, 0.4399], ["Si", 0.3333, 0.0, 0.4399], ["Si", 0.1667, 0.1667, 0.4399], ["Si", 0.3333, 0.5, 0.4399], ["Si", 0.5, 0.8333, 0.4399], ["Si", 0.5, 0.3333, 0.4399], ["Si", 0.6667, 0.6667, 0.4399], ["Si", 0.8333, 0.0, 0.4399], ["Si", 0.6667, 0.1667, 0.4399], ["Si", 0.8333, 0.5, 0.4399], ["Si", 0.0, 0.8333, 0.4399], ["Si", 0.0, 0.3333, 0.4399], ["C", 1.0, 0.5, 0.4261], ["C", 0.1667, 0.8333, 0.4261], ["C", 0.0, 0.0, 0.4261], ["C", 0.1667, 0.3333, 0.4261], ["C", 0.3333, 0.6667, 0.4261], ["C", 0.3333, 0.1667, 0.4261], ["C", 0.5, 0.5, 0.4261], ["C", 0.6667, 0.8333, 0.4261], ["C", 0.5, 1.0, 0.4261], ["C", 0.6667, 0.3333, 0.4261], ["C", 0.8333, 0.6667, 0.4261], ["C", 0.8333, 0.1667, 0.4261], ["Si", 1.0, 0.5, 0.3841], ["Si", 0.1667, 0.8333, 0.3841], ["Si", 0.0, 0.0, 0.3841], ["Si", 0.1667, 0.3333, 0.3841], ["Si", 0.3333, 0.6667, 0.3841], ["Si", 0.3333, 0.1667, 0.3841], ["Si", 0.5, 0.5, 0.3841], ["Si", 0.6667, 0.8333, 0.3841], ["Si", 0.5, 1.0, 0.3841], ["Si", 0.6667, 0.3333, 0.3841], ["Si", 0.8333, 0.6667, 0.3841], ["Si", 0.8333, 0.1667, 0.3841], ["C", 0.1667, 0.6667, 0.3701], ["C", 0.3333, 0.0, 0.3701], ["C", 0.1667, 0.1667, 0.3701], ["C", 0.3333, 0.5, 0.3701], ["C", 0.5, 0.8333, 0.3701], ["C", 0.5, 0.3333, 0.3701], ["C", 0.6667, 0.6667, 0.3701], ["C", 0.8333, 0.0, 0.3701], ["C", 0.6667, 0.1667, 0.3701], ["C", 0.8333, 0.5, 0.3701], ["C", 0.0, 0.8333, 0.3701], ["C", 0.0, 0.3333, 0.3701], ["H", 0.1667, 0.6667, 0.3464], ["H", 0.3333, 0.0, 0.3464], ["H", 0.1667, 0.1667, 0.3464], ["H", 0.3333, 0.5, 0.3464], ["H", 0.5, 0.8333, 0.3464], ["H", 0.5, 0.3333, 0.3464], ["H", 0.6667, 0.6667, 0.3464], ["H", 0.8333, 0.0, 0.3464], ["H", 0.6667, 0.1667, 0.3464], ["H", 0.8333, 0.5, 0.3464], ["H", 0.0, 0.8333, 0.3464], ["H", 0.0, 0.3333, 0.3464], ["Si", 0.9989, 0.5007, 0.0016], ["Si", 0.1679, 0.8365, 0.0007], ["Si", 0.9978, 0.9974, 0.9996], ["Si", 0.17, 0.3338, 0.9992], ["Si", 0.3272, 0.6625, 0.9995], ["Si", 0.3346, 0.1669, 0.0001], ["Si", 0.5014, 0.5058, 0.999], ["Si", 0.6724, 0.8345, 0.0], ["Si", 0.5024, 0.0033, 0.9979], ["Si", 0.6643, 0.3374, 0.9996], ["Si", 0.8348, 0.6667, 0.0011], ["Si", 0.8395, 0.171, 0.0005], ["C", 0.1665, 0.6678, 0.0141], ["C", 0.3374, 0.0021, 0.014], ["C", 0.1652, 0.1645, 0.0129], ["C", 0.3335, 0.5013, 0.0136], ["C", 0.4996, 0.8322, 0.0111], ["C", 0.4982, 0.3367, 0.0136], ["C", 0.6682, 0.6677, 0.0143], ["C", 0.835, 0.0017, 0.0141], ["C", 0.6684, 0.1689, 0.0128], ["C", 0.8328, 0.5002, 0.0143], ["C", 0.0001, 0.8346, 0.0143], ["C", 0.0047, 0.3364, 0.0143], ["Si", 0.1669, 0.6668, 0.056], ["Si", 0.3346, 0.0008, 0.0557], ["Si", 0.1661, 0.166, 0.0554], ["Si", 0.3332, 0.5002, 0.0556], ["Si", 0.4997, 0.8331, 0.0549], ["Si", 0.4996, 0.3341, 0.0555], ["Si", 0.6667, 0.6665, 0.0559], ["Si", 0.8338, 0.0002, 0.0559], ["Si", 0.6665, 0.1669, 0.0552], ["Si", 0.8329, 0.4998, 0.0561], ["Si", 1.0, 0.834, 0.056], ["Si", 0.0011, 0.3338, 0.0559], ["C", 0.1667, 0.5, 0.0696], ["C", 0.3333, 0.8333, 0.0696], ["C", 0.1667, 1.0, 0.0696], ["C", 0.3333, 0.3333, 0.0696], ["C", 0.5, 0.6667, 0.0696], ["C", 0.5, 0.1667, 0.0696], ["C", 0.6667, 0.5, 0.0696], ["C", 0.8333, 0.8333, 0.0696], ["C", 0.6667, 1.0, 0.0696], ["C", 0.8333, 0.3333, 0.0696], ["C", 0.0, 0.6667, 0.0696], ["C", 0.0, 0.1667, 0.0696], ["Si", 0.1667, 0.5, 0.1116], ["Si", 0.3333, 0.8333, 0.1116], ["Si", 0.1667, 1.0, 0.1116], ["Si", 0.3333, 0.3333, 0.1116], ["Si", 0.5, 0.6667, 0.1116], ["Si", 0.5, 0.1667, 0.1116], ["Si", 0.6667, 0.5, 0.1116], ["Si", 0.8333, 0.8333, 0.1116], ["Si", 0.6667, 1.0, 0.1116], ["Si", 0.8333, 0.3333, 0.1116], ["Si", 0.0, 0.6667, 0.1116], ["Si", 0.0, 0.1667, 0.1116], ["C", 0.1667, 0.6667, 0.1256], ["C", 0.3333, 0.0, 0.1256], ["C", 0.1667, 0.1667, 0.1256], ["C", 0.3333, 0.5, 0.1256], ["C", 0.5, 0.8333, 0.1256], ["C", 0.5, 0.3333, 0.1256], ["C", 0.6667, 0.6667, 0.1256], ["C", 0.8333, 0.0, 0.1256], ["C", 0.6667, 0.1667, 0.1256], ["C", 0.8333, 0.5, 0.1256], ["C", 0.0, 0.8333, 0.1256], ["C", 0.0, 0.3333, 0.1256], ["Si", 0.1667, 0.6667, 0.1674], ["Si", 0.3333, 0.0, 0.1674], ["Si", 0.1667, 0.1667, 0.1674], ["Si", 0.3333, 0.5, 0.1674], ["Si", 0.5, 0.8333, 0.1674], ["Si", 0.5, 0.3333, 0.1674], ["Si", 0.6667, 0.6667, 0.1674], ["Si", 0.8333, 0.0, 0.1674], ["Si", 0.6667, 0.1667, 0.1674], ["Si", 0.8333, 0.5, 0.1674], ["Si", 0.0, 0.8333, 0.1674], ["Si", 0.0, 0.3333, 0.1674], ["C", 1.0, 0.5, 0.1812], ["C", 0.1667, 0.8333, 0.1812], ["C", 0.0, 0.0, 0.1812], ["C", 0.1667, 0.3333, 0.1812], ["C", 0.3333, 0.6667, 0.1812], ["C", 0.3333, 0.1667, 0.1812], ["C", 0.5, 0.5, 0.1812], ["C", 0.6667, 0.8333, 0.1812], ["C", 0.5, 1.0, 0.1812], ["C", 0.6667, 0.3333, 0.1812], ["C", 0.8333, 0.6667, 0.1812], ["C", 0.8333, 0.1667, 0.1812], ["Si", 1.0, 0.5, 0.2232], ["Si", 0.1667, 0.8333, 0.2232], ["Si", 0.0, 0.0, 0.2232], ["Si", 0.1667, 0.3333, 0.2232], ["Si", 0.3333, 0.6667, 0.2232], ["Si", 0.3333, 0.1667, 0.2232], ["Si", 0.5, 0.5, 0.2232], ["Si", 0.6667, 0.8333, 0.2232], ["Si", 0.5, 1.0, 0.2232], ["Si", 0.6667, 0.3333, 0.2232], ["Si", 0.8333, 0.6667, 0.2232], ["Si", 0.8333, 0.1667, 0.2232], ["C", 0.1667, 0.6667, 0.2372], ["C", 0.3333, 0.0, 0.2372], ["C", 0.1667, 0.1667, 0.2372], ["C", 0.3333, 0.5, 0.2372], ["C", 0.5, 0.8333, 0.2372], ["C", 0.5, 0.3333, 0.2372], ["C", 0.6667, 0.6667, 0.2372], ["C", 0.8333, 0.0, 0.2372], ["C", 0.6667, 0.1667, 0.2372], ["C", 0.8333, 0.5, 0.2372], ["C", 0.0, 0.8333, 0.2372], ["C", 0.0, 0.3333, 0.2372], ["H", 0.1667, 0.6667, 0.2609], ["H", 0.3333, 0.0, 0.2609], ["H", 0.1667, 0.1667, 0.2609], ["H", 0.3333, 0.5, 0.2609], ["H", 0.5, 0.8333, 0.2609], ["H", 0.5, 0.3333, 0.2609], ["H", 0.6667, 0.6667, 0.2609], ["H", 0.8333, 0.0, 0.2609], ["H", 0.6667, 0.1667, 0.2609], ["H", 0.8333, 0.5, 0.2609], ["H", 0.0, 0.8333, 0.2609], ["H", 0.0, 0.3333, 0.2609], ["O", 0.7031, 0.2196, 0.6974], ["Y", 0.315, 0.9874, 0.9337], ["O", 0.203, 0.8146, 0.8202], ["O", 0.9917, 0.4075, 0.7029], ["O", 0.4373, 0.7864, 0.8102], ["Y", 0.2305, 0.6759, 0.7865], ["O", 0.6779, 0.7204, 0.699], ["O", 0.17, 0.8425, 0.9654], ["O", 0.2267, 0.7095, 0.6917], ["Y", 0.9993, 0.4265, 0.868], ["O", 0.5032, 0.1891, 0.9118], ["O", 0.9236, 0.6888, 0.7026], ["Y", 0.4938, 0.2095, 0.6809], ["O", 0.3071, 0.2392, 0.6932], ["Ge", 0.5937, 0.3548, 0.7515], ["O", 0.396, 0.5358, 0.6977], ["O", 0.9881, 0.8353, 0.9125], ["Ge", 0.8772, 0.1757, 0.8204], ["Ge", 0.0893, 0.7695, 0.8933], ["O", 0.5035, 0.5079, 0.644], ["O", 0.5158, 0.8743, 0.7128], ["O", 0.1535, 0.2015, 0.7557], ["Y", 0.6368, 0.7944, 0.8112], ["O", 0.8796, 0.2724, 0.7595], ["Ge", 0.1739, 0.1476, 0.6658], ["O", 0.1819, 0.338, 0.8599], ["O", 0.6191, 0.4435, 0.6951], ["Y", 0.709, 0.2128, 0.937], ["O", 0.3287, 0.6892, 0.6437], ["O", 0.9697, 0.6387, 0.8689], ["O", 0.6922, 0.8321, 0.9637], ["O", 0.8728, 0.1753, 0.8589], ["Y", 0.5143, 0.6812, 0.7362], ["O", 0.242, 0.6098, 0.8624], ["Y", 0.4111, 0.3416, 0.9311], ["O", 0.4992, 0.5211, 0.9629], ["O", 0.1784, 0.3327, 0.9629], ["Y", 0.837, 0.6795, 0.7447], ["O", 0.3214, 0.2655, 0.8103], ["O", 0.1805, 0.7088, 0.9174], ["O", 0.1635, 0.836, 0.6421], ["Y", 0.6808, 0.0001, 0.6776], ["O", 0.8213, 0.1524, 0.6443], ["Ge", 0.8502, 0.4031, 0.7796], ["O", 0.0218, 0.9354, 0.8485], ["Y", 0.5523, 0.4367, 0.8175], ["O", 0.5863, 0.0785, 0.8593], ["Y", 0.8881, 0.8268, 0.6729], ["Y", 0.2129, 0.1448, 0.8589], ["Ge", 0.1369, 0.5568, 0.9403], ["O", 0.4047, 0.5193, 0.9022], ["O", 0.7698, 0.3383, 0.8897], ["O", 0.4838, 0.5712, 0.8417], ["Y", 0.2188, 0.0572, 0.7327], ["O", 0.9948, 0.5028, 0.9649], ["O", 0.7201, 0.888, 0.8554], ["Ge", 0.1989, 0.2958, 0.7896], ["O", 0.3352, 0.1643, 0.9637], ["O", 0.7233, 0.7476, 0.9137], ["Y", 0.8458, 0.483, 0.6775], ["O", 0.7946, 0.0796, 0.9112], ["O", 0.7122, 0.8044, 0.7633], ["O", 0.0211, 0.016, 0.6411], ["O", 0.8397, 0.6705, 0.9647], ["O", 0.3416, 0.9722, 0.6932], ["Ge", 0.3339, 0.8252, 0.7227], ["Ge", 0.8532, 0.2558, 0.72], ["O", 0.3074, 0.6464, 0.9611], ["O", 0.8583, 0.1813, 0.9647], ["O", 0.2568, 0.8782, 0.7505], ["O", 0.3204, 0.1517, 0.6422], ["O", 0.2123, 0.177, 0.9077], ["O", 0.0006, 0.893, 0.7644], ["O", 0.0653, 0.4115, 0.9149], ["Ge", 0.6965, 0.0079, 0.8785], ["O", 0.7632, 0.6684, 0.8231], ["Ge", 0.3053, 0.8422, 0.6627], ["O", 0.5734, 0.504, 0.7618], ["Ge", 0.8503, 0.8102, 0.9432], ["O", 0.9809, 0.9839, 0.9613], ["O", 0.693, 0.8435, 0.6449], ["Y", 0.8998, 0.0367, 0.7612], ["O", 0.0153, 0.5, 0.6444], ["Y", 0.1893, 0.4935, 0.6768], ["O", 0.5072, 0.011, 0.9609], ["O", 0.5213, 0.8666, 0.8943], ["Ge", 0.5501, 0.5494, 0.6812], ["Ge", 0.5926, 0.2324, 0.8768], ["O", 0.4842, 0.9844, 0.6453], ["O", 0.8358, 0.6481, 0.6431], ["Y", 0.3711, 0.8462, 0.8512], ["Y", 0.8247, 0.7655, 0.8694], ["O", 0.2504, 0.9289, 0.883], ["O", 0.9024, 0.3552, 0.8158], ["O", 0.311, 0.6675, 0.7434], ["O", 0.0277, 0.1655, 0.8065], ["O", 0.7519, 0.0321, 0.7994], ["O", 0.8477, 0.0877, 0.7157], ["O", 0.6592, 0.345, 0.9639], ["O", 0.9654, 0.5947, 0.7817], ["O", 0.6593, 0.3331, 0.789], ["Y", 0.0086, 0.8033, 0.8095], ["Y", 0.5149, 0.7211, 0.9296], ["O", 0.4637, 0.1998, 0.7358], ["O", 0.6632, 0.3301, 0.6441], ["O", 0.7798, 0.4355, 0.7406], ["O", 0.2284, 0.4685, 0.7907], ["Y", 0.0275, 0.1846, 0.93], ["Ge", 0.3343, 0.5105, 0.8657], ["O", 0.1689, 0.3071, 0.6458], ["O", 0.0664, 0.0155, 0.6944], ["O", 0.4917, 0.2878, 0.8563]]}, "structure_after_r2scan": {"lattice_angstrom": [[9.228, 5.328, 0.0], [-9.228, 5.328, 0.0], [0.0, 0.0, 45.124]], "sites_fractional": [["Si", 0.0024, 0.4985, 0.6082], ["Si", 0.1636, 0.8321, 0.6055], ["Si", 0.0024, 0.0025, 0.6049], ["Si", 0.1653, 0.3272, 0.6081], ["Si", 0.3334, 0.6711, 0.6073], ["Si", 0.3321, 0.1643, 0.6058], ["Si", 0.5021, 0.5022, 0.608], ["Si", 0.6733, 0.835, 0.6087], ["Si", 0.4993, 0.998, 0.6072], ["Si", 0.6658, 0.3316, 0.6084], ["Si", 0.8325, 0.6603, 0.607], ["Si", 0.832, 0.1643, 0.609], ["C", 0.1661, 0.6663, 0.5929], ["C", 0.3338, 0.9984, 0.5929], ["C", 0.1689, 0.1673, 0.5921], ["C", 0.332, 0.4999, 0.5954], ["C", 0.5037, 0.8336, 0.5942], ["C", 0.4997, 0.3337, 0.594], ["C", 0.6679, 0.6663, 0.5939], ["C", 0.8346, 0.0007, 0.5931], ["C", 0.6652, 0.1649, 0.5942], ["C", 0.8342, 0.4958, 0.5936], ["C", 0.9974, 0.8315, 0.593], ["C", 0.0008, 0.3309, 0.5946], ["Si", 0.1662, 0.6662, 0.5514], ["Si", 0.3339, 0.9998, 0.5512], ["Si", 0.167, 0.1674, 0.5509], ["Si", 0.3326, 0.4999, 0.5522], ["Si", 0.5011, 0.8336, 0.5519], ["Si", 0.5002, 0.3337, 0.5519], ["Si", 0.6668, 0.6667, 0.5519], ["Si", 0.833, 0.0001, 0.5516], ["Si", 0.6663, 0.1662, 0.5521], ["Si", 0.8334, 0.4988, 0.5518], ["Si", 0.999, 0.8325, 0.5512], ["Si", 0.9999, 0.3326, 0.5522], ["C", 0.1667, 0.5, 0.5377], ["C", 0.3333, 0.8333, 0.5377], ["C", 0.1667, 1.0, 0.5377], ["C", 0.3333, 0.3333, 0.5377], ["C", 0.5, 0.6667, 0.5377], ["C", 0.5, 0.1667, 0.5377], ["C", 0.6667, 0.5, 0.5377], ["C", 0.8333, 0.8333, 0.5377], ["C", 0.6667, 1.0, 0.5377], ["C", 0.8333, 0.3333, 0.5377], ["C", 0.0, 0.6667, 0.5377], ["C", 0.0, 0.1667, 0.5377], ["Si", 0.1667, 0.5, 0.4957], ["Si", 0.3333, 0.8333, 0.4957], ["Si", 0.1667, 1.0, 0.4957], ["Si", 0.3333, 0.3333, 0.4957], ["Si", 0.5, 0.6667, 0.4957], ["Si", 0.5, 0.1667, 0.4957], ["Si", 0.6667, 0.5, 0.4957], ["Si", 0.8333, 0.8333, 0.4957], ["Si", 0.6667, 1.0, 0.4957], ["Si", 0.8333, 0.3333, 0.4957], ["Si", 0.0, 0.6667, 0.4957], ["Si", 0.0, 0.1667, 0.4957], ["C", 0.1667, 0.6667, 0.4817], ["C", 0.3333, 0.0, 0.4817], ["C", 0.1667, 0.1667, 0.4817], ["C", 0.3333, 0.5, 0.4817], ["C", 0.5, 0.8333, 0.4817], ["C", 0.5, 0.3333, 0.4817], ["C", 0.6667, 0.6667, 0.4817], ["C", 0.8333, 0.0, 0.4817], ["C", 0.6667, 0.1667, 0.4817], ["C", 0.8333, 0.5, 0.4817], ["C", 0.0, 0.8333, 0.4817], ["C", 0.0, 0.3333, 0.4817], ["Si", 0.1667, 0.6667, 0.4399], ["Si", 0.3333, 0.0, 0.4399], ["Si", 0.1667, 0.1667, 0.4399], ["Si", 0.3333, 0.5, 0.4399], ["Si", 0.5, 0.8333, 0.4399], ["Si", 0.5, 0.3333, 0.4399], ["Si", 0.6667, 0.6667, 0.4399], ["Si", 0.8333, 0.0, 0.4399], ["Si", 0.6667, 0.1667, 0.4399], ["Si", 0.8333, 0.5, 0.4399], ["Si", 0.0, 0.8333, 0.4399], ["Si", 0.0, 0.3333, 0.4399], ["C", 1.0, 0.5, 0.4261], ["C", 0.1667, 0.8333, 0.4261], ["C", 0.0, 0.0, 0.4261], ["C", 0.1667, 0.3333, 0.4261], ["C", 0.3333, 0.6667, 0.4261], ["C", 0.3333, 0.1667, 0.4261], ["C", 0.5, 0.5, 0.4261], ["C", 0.6667, 0.8333, 0.4261], ["C", 0.5, 1.0, 0.4261], ["C", 0.6667, 0.3333, 0.4261], ["C", 0.8333, 0.6667, 0.4261], ["C", 0.8333, 0.1667, 0.4261], ["Si", 1.0, 0.5, 0.3841], ["Si", 0.1667, 0.8333, 0.3841], ["Si", 0.0, 0.0, 0.3841], ["Si", 0.1667, 0.3333, 0.3841], ["Si", 0.3333, 0.6667, 0.3841], ["Si", 0.3333, 0.1667, 0.3841], ["Si", 0.5, 0.5, 0.3841], ["Si", 0.6667, 0.8333, 0.3841], ["Si", 0.5, 1.0, 0.3841], ["Si", 0.6667, 0.3333, 0.3841], ["Si", 0.8333, 0.6667, 0.3841], ["Si", 0.8333, 0.1667, 0.3841], ["C", 0.1667, 0.6667, 0.3701], ["C", 0.3333, 0.0, 0.3701], ["C", 0.1667, 0.1667, 0.3701], ["C", 0.3333, 0.5, 0.3701], ["C", 0.5, 0.8333, 0.3701], ["C", 0.5, 0.3333, 0.3701], ["C", 0.6667, 0.6667, 0.3701], ["C", 0.8333, 0.0, 0.3701], ["C", 0.6667, 0.1667, 0.3701], ["C", 0.8333, 0.5, 0.3701], ["C", 0.0, 0.8333, 0.3701], ["C", 0.0, 0.3333, 0.3701], ["H", 0.1667, 0.6667, 0.3464], ["H", 0.3333, 0.0, 0.3464], ["H", 0.1667, 0.1667, 0.3464], ["H", 0.3333, 0.5, 0.3464], ["H", 0.5, 0.8333, 0.3464], ["H", 0.5, 0.3333, 0.3464], ["H", 0.6667, 0.6667, 0.3464], ["H", 0.8333, 0.0, 0.3464], ["H", 0.6667, 0.1667, 0.3464], ["H", 0.8333, 0.5, 0.3464], ["H", 0.0, 0.8333, 0.3464], ["H", 0.0, 0.3333, 0.3464], ["Si", 0.9973, 0.5005, 0.0018], ["Si", 0.1667, 0.8357, 0.0007], ["Si", 0.9959, 0.9968, 0.9996], ["Si", 0.1687, 0.3325, 0.9991], ["Si", 0.3248, 0.6614, 0.9995], ["Si", 0.333, 0.1651, 0.9997], ["Si", 0.4999, 0.5049, 0.9989], ["Si", 0.6706, 0.8337, 0.0002], ["Si", 0.5022, 0.0029, 0.9984], ["Si", 0.664, 0.3371, 0.0001], ["Si", 0.8334, 0.6661, 0.001], ["Si", 0.8371, 0.1706, 0.0007], ["C", 0.1651, 0.6673, 0.0143], ["C", 0.3363, 0.0013, 0.014], ["C", 0.1643, 0.1637, 0.0128], ["C", 0.3319, 0.5005, 0.0135], ["C", 0.498, 0.8311, 0.0111], ["C", 0.4967, 0.3356, 0.0135], ["C", 0.667, 0.6669, 0.0143], ["C", 0.8333, 0.0014, 0.0141], ["C", 0.6674, 0.1685, 0.0133], ["C", 0.8319, 0.5004, 0.0146], ["C", 0.999, 0.834, 0.0142], ["C", 0.0036, 0.3358, 0.0141], ["Si", 0.1667, 0.6667, 0.056], ["Si", 0.3344, 0.0007, 0.0556], ["Si", 0.1658, 0.1657, 0.0553], ["Si", 0.3328, 0.4999, 0.0555], ["Si", 0.4992, 0.8326, 0.055], ["Si", 0.4992, 0.3338, 0.0554], ["Si", 0.6664, 0.6662, 0.0558], ["Si", 0.8335, 0.0001, 0.0558], ["Si", 0.6663, 0.1668, 0.0554], ["Si", 0.8328, 0.5, 0.0561], ["Si", 0.9998, 0.8338, 0.0559], ["Si", 0.001, 0.3338, 0.0558], ["C", 0.1667, 0.5, 0.0696], ["C", 0.3333, 0.8333, 0.0696], ["C", 0.1667, 1.0, 0.0696], ["C", 0.3333, 0.3333, 0.0696], ["C", 0.5, 0.6667, 0.0696], ["C", 0.5, 0.1667, 0.0696], ["C", 0.6667, 0.5, 0.0696], ["C", 0.8333, 0.8333, 0.0696], ["C", 0.6667, 1.0, 0.0696], ["C", 0.8333, 0.3333, 0.0696], ["C", 0.0, 0.6667, 0.0696], ["C", 0.0, 0.1667, 0.0696], ["Si", 0.1667, 0.5, 0.1116], ["Si", 0.3333, 0.8333, 0.1116], ["Si", 0.1667, 1.0, 0.1116], ["Si", 0.3333, 0.3333, 0.1116], ["Si", 0.5, 0.6667, 0.1116], ["Si", 0.5, 0.1667, 0.1116], ["Si", 0.6667, 0.5, 0.1116], ["Si", 0.8333, 0.8333, 0.1116], ["Si", 0.6667, 1.0, 0.1116], ["Si", 0.8333, 0.3333, 0.1116], ["Si", 0.0, 0.6667, 0.1116], ["Si", 0.0, 0.1667, 0.1116], ["C", 0.1667, 0.6667, 0.1256], ["C", 0.3333, 0.0, 0.1256], ["C", 0.1667, 0.1667, 0.1256], ["C", 0.3333, 0.5, 0.1256], ["C", 0.5, 0.8333, 0.1256], ["C", 0.5, 0.3333, 0.1256], ["C", 0.6667, 0.6667, 0.1256], ["C", 0.8333, 0.0, 0.1256], ["C", 0.6667, 0.1667, 0.1256], ["C", 0.8333, 0.5, 0.1256], ["C", 0.0, 0.8333, 0.1256], ["C", 0.0, 0.3333, 0.1256], ["Si", 0.1667, 0.6667, 0.1674], ["Si", 0.3333, 0.0, 0.1674], ["Si", 0.1667, 0.1667, 0.1674], ["Si", 0.3333, 0.5, 0.1674], ["Si", 0.5, 0.8333, 0.1674], ["Si", 0.5, 0.3333, 0.1674], ["Si", 0.6667, 0.6667, 0.1674], ["Si", 0.8333, 0.0, 0.1674], ["Si", 0.6667, 0.1667, 0.1674], ["Si", 0.8333, 0.5, 0.1674], ["Si", 0.0, 0.8333, 0.1674], ["Si", 0.0, 0.3333, 0.1674], ["C", 1.0, 0.5, 0.1812], ["C", 0.1667, 0.8333, 0.1812], ["C", 0.0, 0.0, 0.1812], ["C", 0.1667, 0.3333, 0.1812], ["C", 0.3333, 0.6667, 0.1812], ["C", 0.3333, 0.1667, 0.1812], ["C", 0.5, 0.5, 0.1812], ["C", 0.6667, 0.8333, 0.1812], ["C", 0.5, 1.0, 0.1812], ["C", 0.6667, 0.3333, 0.1812], ["C", 0.8333, 0.6667, 0.1812], ["C", 0.8333, 0.1667, 0.1812], ["Si", 1.0, 0.5, 0.2232], ["Si", 0.1667, 0.8333, 0.2232], ["Si", 0.0, 0.0, 0.2232], ["Si", 0.1667, 0.3333, 0.2232], ["Si", 0.3333, 0.6667, 0.2232], ["Si", 0.3333, 0.1667, 0.2232], ["Si", 0.5, 0.5, 0.2232], ["Si", 0.6667, 0.8333, 0.2232], ["Si", 0.5, 1.0, 0.2232], ["Si", 0.6667, 0.3333, 0.2232], ["Si", 0.8333, 0.6667, 0.2232], ["Si", 0.8333, 0.1667, 0.2232], ["C", 0.1667, 0.6667, 0.2372], ["C", 0.3333, 0.0, 0.2372], ["C", 0.1667, 0.1667, 0.2372], ["C", 0.3333, 0.5, 0.2372], ["C", 0.5, 0.8333, 0.2372], ["C", 0.5, 0.3333, 0.2372], ["C", 0.6667, 0.6667, 0.2372], ["C", 0.8333, 0.0, 0.2372], ["C", 0.6667, 0.1667, 0.2372], ["C", 0.8333, 0.5, 0.2372], ["C", 0.0, 0.8333, 0.2372], ["C", 0.0, 0.3333, 0.2372], ["H", 0.1667, 0.6667, 0.2609], ["H", 0.3333, 0.0, 0.2609], ["H", 0.1667, 0.1667, 0.2609], ["H", 0.3333, 0.5, 0.2609], ["H", 0.5, 0.8333, 0.2609], ["H", 0.5, 0.3333, 0.2609], ["H", 0.6667, 0.6667, 0.2609], ["H", 0.8333, 0.0, 0.2609], ["H", 0.6667, 0.1667, 0.2609], ["H", 0.8333, 0.5, 0.2609], ["H", 0.0, 0.8333, 0.2609], ["H", 0.0, 0.3333, 0.2609], ["O", 0.6995, 0.2237, 0.6976], ["Y", 0.3204, 0.9813, 0.9339], ["O", 0.1926, 0.8216, 0.8201], ["O", 0.9884, 0.4098, 0.7032], ["O", 0.4261, 0.79, 0.8106], ["Y", 0.221, 0.6823, 0.7863], ["O", 0.6761, 0.7225, 0.6994], ["O", 0.1711, 0.8413, 0.9654], ["O", 0.2243, 0.7117, 0.6918], ["Y", 0.9896, 0.4296, 0.8682], ["O", 0.4946, 0.1934, 0.9122], ["O", 0.9207, 0.691, 0.7025], ["Y", 0.4903, 0.2128, 0.6808], ["O", 0.3032, 0.2418, 0.6931], ["Ge", 0.5848, 0.3588, 0.7516], ["O", 0.3929, 0.5397, 0.6974], ["O", 0.9787, 0.8387, 0.9127], ["Ge", 0.8658, 0.1782, 0.8204], ["Ge", 0.0805, 0.7744, 0.8936], ["O", 0.5016, 0.509, 0.6442], ["O", 0.5124, 0.8788, 0.7129], ["O", 0.1438, 0.204, 0.7559], ["Y", 0.6243, 0.7958, 0.8113], ["O", 0.8705, 0.2759, 0.7595], ["Ge", 0.171, 0.15, 0.6655], ["O", 0.1673, 0.3451, 0.8591], ["O", 0.6158, 0.4468, 0.6953], ["Y", 0.7048, 0.2163, 0.9368], ["O", 0.3267, 0.6904, 0.6438], ["O", 0.9613, 0.6426, 0.8693], ["O", 0.689, 0.8313, 0.9638], ["O", 0.8601, 0.1746, 0.8589], ["Y", 0.5086, 0.6845, 0.736], ["O", 0.2322, 0.617, 0.8624], ["Y", 0.3878, 0.3379, 0.9316], ["O", 0.4945, 0.5192, 0.9627], ["O", 0.1772, 0.3283, 0.9626], ["Y", 0.8296, 0.6832, 0.7438], ["O", 0.3096, 0.2718, 0.8105], ["O", 0.1726, 0.7117, 0.9173], ["O", 0.1618, 0.8368, 0.6421], ["Y", 0.6774, 0.0023, 0.6769], ["O", 0.8203, 0.1542, 0.6445], ["Ge", 0.8403, 0.4061, 0.7797], ["O", 0.0071, 0.9382, 0.8484], ["Y", 0.5411, 0.4388, 0.8174], ["O", 0.5749, 0.0818, 0.8597], ["Y", 0.8855, 0.8285, 0.6726], ["Y", 0.1964, 0.1501, 0.8581], ["Ge", 0.1308, 0.561, 0.9402], ["O", 0.3927, 0.5238, 0.9019], ["O", 0.7603, 0.342, 0.8893], ["O", 0.4705, 0.5727, 0.8413], ["Y", 0.212, 0.0617, 0.7326], ["O", 0.9911, 0.5043, 0.9653], ["O", 0.6994, 0.8837, 0.8564], ["Ge", 0.187, 0.3009, 0.7894], ["O", 0.3321, 0.1593, 0.9633], ["O", 0.7145, 0.7461, 0.914], ["Y", 0.8429, 0.4847, 0.6769], ["O", 0.7866, 0.0809, 0.9111], ["O", 0.7043, 0.8061, 0.7637], ["O", 0.02, 0.0163, 0.6411], ["O", 0.8369, 0.6702, 0.9645], ["O", 0.3385, 0.9744, 0.6929], ["Ge", 0.3302, 0.8305, 0.7226], ["Ge", 0.8486, 0.2578, 0.72], ["O", 0.3015, 0.6454, 0.961], ["O", 0.8522, 0.182, 0.9648], ["O", 0.2503, 0.8826, 0.7501], ["O", 0.318, 0.1528, 0.6424], ["O", 0.1954, 0.1839, 0.906], ["O", 0.992, 0.896, 0.7642], ["O", 0.0563, 0.4142, 0.9152], ["Ge", 0.6836, 0.0101, 0.8788], ["O", 0.7512, 0.6701, 0.8236], ["Ge", 0.3038, 0.8434, 0.6626], ["O", 0.5619, 0.5062, 0.7619], ["Ge", 0.8431, 0.8093, 0.9434], ["O", 0.976, 0.9837, 0.9616], ["O", 0.6912, 0.8442, 0.645], ["Y", 0.8904, 0.038, 0.7615], ["O", 0.0131, 0.5004, 0.6444], ["Y", 0.1847, 0.4947, 0.6765], ["O", 0.5095, 0.011, 0.9614], ["O", 0.509, 0.8766, 0.8967], ["Ge", 0.5472, 0.5526, 0.6813], ["Ge", 0.5816, 0.2362, 0.8771], ["O", 0.4826, 0.9848, 0.6453], ["O", 0.8345, 0.6499, 0.6431], ["Y", 0.3596, 0.8523, 0.8511], ["Y", 0.8127, 0.7658, 0.8696], ["O", 0.2412, 0.933, 0.8834], ["O", 0.8897, 0.3564, 0.8158], ["O", 0.3083, 0.6749, 0.7441], ["O", 0.0172, 0.1691, 0.8067], ["O", 0.742, 0.0326, 0.7997], ["O", 0.8409, 0.0889, 0.7161], ["O", 0.6623, 0.3458, 0.9647], ["O", 0.9562, 0.5977, 0.7823], ["O", 0.6489, 0.3356, 0.7891], ["Y", 0.9959, 0.806, 0.8094], ["Y", 0.5094, 0.724, 0.9298], ["O", 0.4572, 0.2029, 0.7358], ["O", 0.6608, 0.3309, 0.6443], ["O", 0.7719, 0.4407, 0.7414], ["O", 0.2125, 0.4718, 0.7907], ["Y", 0.0152, 0.1831, 0.9306], ["Ge", 0.3222, 0.5155, 0.8655], ["O", 0.1664, 0.3086, 0.6458], ["O", 0.0613, 0.0201, 0.6944], ["O", 0.4828, 0.293, 0.8564]]}, "definitions": "The barrier for holes is the channel's valence edge less the insulator's, and that for electrons is the insulator's conduction edge less the channel's. By our own rule, the glass's valence edge passes over one filled level for every 20 anions, which in oxides usually puts it 0.2 to 0.7 eV under the highest, and with nitrogen can put it further. Its conduction edge passes over up to as many empty levels that are spread over fewer than ten atoms.", "run_times": ["r²SCAN and HSE06 on the channel's crystal (8 atoms): 8 s on 16 vCPUs (Intel Xeon).", "melt, quench and vibrations of the glass with PET-MAD, 6 runs (108 atoms): 858 to 2,234 s each on 4 vCPUs (AMD EPYC, Intel Xeon).", "r²SCAN relaxation of the glass in the DFT code, 6 runs (108 atoms): 226 to 385 s each on 16 vCPUs (AMD EPYC, Intel Xeon).", "levels of the glass in the DFT code, once with HSE06 and twice with dielectric-dependent PBE0, 6 runs (108 atoms): 315 to 548 s each on 16 vCPUs (AMD EPYC).", "melt and quench of the insulator on the channel with PET-MAD, 10 runs (280 atoms): 700 to 2,148 s each on 16 vCPUs (AMD EPYC, Intel Xeon).", "r²SCAN relaxation of the stack in the DFT code, 10 runs (376 atoms): 176 to 709 s each on 16 vCPUs (AMD EPYC, Intel Xeon)."]}